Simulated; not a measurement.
{"formula": "CsPtS2", "space_group": "Cmcm", "property": "refractive index and optical absorption", "method": {"name": "r²SCAN+rVV10 by independent particles, moved to HSE06's gap, without excitons, local fields, phonons or spin–orbit coupling", "program": "dft", "known_error": "We have no test on magnets, and in our tests on 54 other crystals with direct gaps over 1.2 eV, it missed the refractive index measured below the gap by 3% on average."}, "notes": ["Spin–orbit coupling, which is left out, may change the gap and this spectrum.", "The onsets share the error of HSE06's gap. We have no test on such magnets, and in our tests on 44 magnetic insulators of 3d metals HSE06 missed the measured gap by 0.7 eV on average.", "The remaining notes are on the crystal's structure and ground state.", "r²SCAN+rVV10 can choose the wrong magnetic order, or give one to a crystal that really has none."], "caution": "Some of these results are doubtful; see the notes after them.", "structure": {"cell": {"a": 6.185, "b": 13.271, "c": 6.939}, "sites": [["Cs", "4c", 0, 0.1574, 0.25], ["Pt", "4c", 0, 0.4986, 0.25], ["S", "8f", 0, 0.3861, 0.5018]], "relaxed_in": "r²SCAN+rVV10", "starting_structure": "a calculated one from the Alexandria database"}, "values": {"refractive_index_at_long_wavelengths": 3.4, "electronic_permittivity": 14.3, "refractive_index_at_589_nm": 1.41, "refractive_index_at_589_nm_by_polarisation": {"along a": 1.69, "along b": 2.43, "along c": 0.08}, "birefringence_at_long_wavelengths": 3.733, "birefringence_at_589_nm": 2.347, "abbe_number": null, "onset_of_direct_absorption_at_1_per_μm_eV": 0.82, "onset_above_band_gap_eV": 0.03, "onset_of_direct_absorption_at_10_per_μm_eV": 0.82, "direct_absorption_at_589_nm_per_μm": 16, "efficiency_of_an_ideal_solar_cell_0.5_μm_thick_by_direct_absorption_percent": 24.6}, "ground_state": {"method": "r²SCAN+rVV10", "program": "dft", "energy_above_hull_meV_per_atom": 151, "magnetic_order": "antiferromagnetic"}, "notes_on_the_results": {"notes": ["Every transition is moved up by 0.49 eV, which makes the least direct gap 0.82 eV, as in HSE06. The band gap in HSE06 is 0.79 eV, and without phonons nothing is absorbed between the two.", "The transition across r²SCAN+rVV10's least direct gap is weak: its Kane energy 2|p|²/m is 0.86 eV, as a mean over polarisations (0.02 along a, 0.02 along b and 2.6 along c). That is summed over the 2 transitions within about 0.03 eV of the lowest. No transition at that point up to 3.0 eV higher has a mean Kane energy of 1 eV. But absorption is strong just above that gap, so the transition across the least direct gap doesn't describe the edge.", "The polarisations' onsets lie close together: their spread, from where one reaches 1 per μm to where all do, is 0.01 eV.", "Up to 8 eV, the mean ε₂, smoothed by 0.1 eV, has 5 peaks, of which the lowest in energy and the most prominent are 44 at 0.9 eV, 6.8 at 4.1 eV, 4.2 at 6.6 eV and 4.4 at 7.9 eV.", "Light of 589 nm lies above the direct gap, so the index there is the real part of a complex one, which we haven't tested and which can change fast with the wavelength. The mean index rises by 0.2597 from 656 to 486 nm, for an Abbe number of 1.5, which doesn't count, since the crystal absorbs at or near those wavelengths.", "The mean indices, the absorption, its onsets and the efficiency are from n and k averaged over the three principal polarisations, whose permittivities are the eigenvalues of the complex tensor. The electronic permittivity is the mean of those eigenvalues in the static limit, and so needn't be the mean index squared. At 589 nm the three polarisations have indices of 0.09, 1.69 and 2.44, and coefficients 4πk/λ of 25, 1.1 and 22 per μm. Where the polarisations differ much, a real film or powder can be far from their mean, depending on its grains' size and orientation. For the first polarisation, ε₁ is negative, and a flat face would reflect 86% of the light, so the coefficient says how fast light dies away inside the crystal, and not how much of a beam is absorbed. Strong transitions at lower photon energies push at least one polarisation's ε₁ near or below zero there. Local fields and those transitions' lifetimes would move and weaken that resonance, so the values at this wavelength are only rough.", "Sunlight (AM1.5G) offers 54.9 mA/cm² above the band gap of 0.79 eV, of which a film 500 nm thick on a mirror, with no reflection at its front, absorbs 52.4. With only the radiative loss of a perfect absorber with that gap, a film's efficiency would be 24.6%. That is as uncertain as the absorption near the edge.", "The shift exceeds the gap that it corrects, so the strength of the absorption near the edge is uncertain. Where that absorption is strong, the index is uncertain too, even at long wavelengths. In a magnet one shift for all transitions is crude, and those within an ion's own shell, which colour many such crystals, are missing. Its magnetic order, with its orbitals, has less symmetry than the given structure, and so adds to any difference between polarisations. Domains, or warmth, would average that part out. If p, d or f levels of Pt form a band edge, spin–orbit coupling mixes them, which can brighten a weak or forbidden transition, though not one that parity forbids.", "The order of its spins splits polarisations that the given structure makes alike, so the spread of the onsets is unsure, and the birefringence may owe something to that order.", "HSE06 can hold up moments and open a false gap in a compound of a 4d or 5d metal that is really a metal, as many ruthenates and molybdates are.", "The remaining notes are on the crystal's structure and ground state.", "In its magnetic order, a distortion strains the crystal by up to 0.3% and shifts atoms by up to 0.03 Å, which is averaged out in the structure that is given.", "In r²SCAN+rVV10, a gap as narrow as this crystal's is often half the real one, or less."]}, "run_times": {"this_property": ["HSE06 single point with band energies, 4 runs (16 atoms, 24 k-points, spin-polarised): from 10 min (bands at 10 k-points) to 17 min (bands at 17 k-points) on 32 vCPUs (Intel Xeon), summing to 57 min.", "PBEsol+U single point (16 atoms, 12 k-points, spin-polarised): 16 s on 4 vCPUs (Intel Xeon).", "HSE06 single point (16 atoms, 24 k-points, spin-polarised): 65 s on 32 vCPUs (Intel Xeon).", "r²SCAN+rVV10 single point with independent-particle optics (16 atoms, 192 k-points, 96-point k-mesh for the optics, 195 bands, k·p interpolation between the k-points, spin-polarised): 3.2 min on 16 vCPUs (Intel Xeon).", "r²SCAN+rVV10 single point with independent-particle optics (16 atoms, 192 k-points, 1 k-point for the optics, 42 empty bands, spin-polarised): 2.3 min on 16 vCPUs (Intel Xeon).", "Together these used 33 vCPU-hours."]}}